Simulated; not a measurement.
{"material": "amorphous Si₂₅Ge₂₂Sb₂₂Te₃₁", "family": "selector and phase-change alloys", "design": {"base": "Sb", "second": "Te", "second_percent": 31, "third": "Ge", "third_percent": 22, "fourth": "Si", "fourth_percent": 25}, "nominal_atomic_percent": {"Ge": 22.0, "Sb": 22.0, "Si": 25.0, "Te": 31.0}, "method": "One cell of this glass, which learned potentials quenched from the melt and DFT then relaxed. One cell's values scatter about the glass's. The melts were cooled under a load, which was chosen to bring six trial glasses near their measured densities. So fast a quench leaves more disorder than a real glass has, and the composition may really crystallise or unmix. VASP then calculated the cells in r²SCAN+rVV10 at one k-point, without spin. A cell counts as relaxed if no force is over 0.15 eV/Å. A learned potential proposes how the ions follow a strain or a field, and directions in which it slides are pinned. That can leave one cell's modulus a fifth too high. The moduli are Voigt's averages, an upper bound. Neighbours are counted within 0.4 Å of the sum of their covalent radii but not across four-membered rings, and their means are over the atoms. The mean bond length averages each kind of bond's median. The formation energy is from the elements' crystals and molecules, whose runs had their own cutoff and k-meshes, with no correction. The electrons' responses are plain r²SCAN's. The spectrum is of independent electrons on a finer mesh, with the empty bands raised by HSE06's shift. Tauc's line is fitted where α is 100,000 to 400,000 per cm. The index is at 1550 nm, from that spectrum alone. The index leaves out the defects' absorption, below the Tauc gap or under 0.25 eV in r²SCAN. A nearly gapless cell's index can be a fifth from the others'.", "check_against_measurements": {"summary": "Against measurements on chalcogenide films and glasses, this method's mean error, and its root-mean-square error in a change, were: density 3% low and 4% (32 cases, and 1 with no value); Young's modulus 14% low and 20% (32 cases); index 7% high and 11% (18 cases); dielectric constant κ 4% high and 24% (8 cases, and 2 with no value); Tauc gap 22% low and 29% (27 cases). Over amorphous materials of all sorts, they were 1% high and 2% for 50 bond lengths, and 1% high and 13% for 53 coordination numbers. Between like materials the Tauc gap did no better than predicting no change. There were too few cases to judge dielectric constant κ. No formation energy or thermal conductivity was compared.", "properties": {"density": {"bar": "met", "least_change_taken_as_resolved": "10%"}, "Young's modulus": {"bar": "missed, with an error in a change of 20%, against a bar of 13% and 44% for predicting no change", "least_change_taken_as_resolved": "22%"}, "refractive index": {"bar": "missed, with an error in a change of 11%, against a bar of 3.5% and 22% for predicting no change", "least_change_taken_as_resolved": "13%"}, "mean bond length": {"bar": "missed, with an error in a change of 2.7% among films, against a bar of 2% and 22% for predicting no change", "least_change_taken_as_resolved": "4%"}, "mean coordination number": {"bar": "missed, with an error in a change of 13% (15% among films), against a bar of 10% and 69% for predicting no change", "least_change_taken_as_resolved": "17%"}}, "failed": {"Tauc gap, between like materials": "an error in a change of 29%, against a bar of 9% and 24% for predicting no change"}}, "atoms_in_the_cell": {"Ge": 22, "Sb": 22, "Si": 25, "Te": 31}, "density_g_per_cm3": 5.021, "youngs_modulus_gpa": 29.313, "mean_coordination": 3.2, "mean_bond_length_angstrom": 2.616, "formation_energy_ev_per_atom": 0.105, "refractive_index": 4.442, "tauc_gap_ev": 0.622, "bulk_modulus_gpa": 25.697, "shear_modulus_gpa": 11.189, "electronic_dielectric_constant": 17.129, "hse06_gap_between_levels_at_gamma_ev": 0.65, "failures": [], "structure_from_the_learned_potential": {"cubic_cell_side_angstrom": 14.304, "positions_angstrom": {"Ge": [[1.311, 0.2, 1.557], [5.146, 7.042, 0.192], [3.398, 1.333, 8.905], [6.923, 4.402, 12.351], [2.694, 3.727, 1.214], [1.207, 4.795, 10.632], [0.994, 13.169, 7.77], [0.85, 14.199, 11.224], [3.758, 11.533, 2.661], [12.013, 6.993, 2.711], [10.057, 12.981, 4.357], [12.828, 10.133, 7.631], [4.599, 4.643, 8.626], [12.457, 4.858, 8.094], [12.197, 2.72, 9.567], [0.032, 3.529, 4.187], [9.87, 2.609, 10.579], [6.024, 13.731, 5.488], [3.535, 5.279, 13.828], [13.5, 5.723, 1.262], [9.709, 12.747, 10.91], [8.235, 1.32, 9.235]], "Sb": [[8.149, 4.555, 1.681], [7.045, 3.376, 7.925], [2.273, 2.279, 4.968], [1.883, 8.586, 1.282], [1.09, 10.934, 2.662], [1.32, 5.388, 2.775], [9.984, 10.595, 9.236], [0.861, 10.635, 6.278], [8.111, 6.364, 6.572], [4.069, 9.401, 13.752], [1.226, 9.944, 10.737], [11.836, 3.72, 0.729], [14.231, 12.479, 0.525], [10.519, 6.906, 8.193], [10.545, 3.823, 4.741], [0.988, 14.183, 4.235], [7.888, 8.75, 9.896], [12.037, 0.431, 7.711], [11.52, 9.568, 2.43], [4.373, 2.296, 2.701], [12.301, 2.134, 3.085], [6.93, 1.874, 13.278]], "Si": [[1.685, 6.192, 12.557], [7.543, 8.693, 2.865], [7.344, 6.134, 14.026], [8.878, 7.49, 4.369], [5.606, 7.426, 2.474], [1.806, 7.029, 7.33], [8.678, 11.89, 7.455], [3.234, 3.443, 10.358], [0.202, 6.08, 8.817], [7.413, 12.378, 11.683], [10.297, 9.29, 4.766], [13.54, 2.587, 13.443], [8.929, 11.116, 5.24], [13.468, 3.747, 11.392], [13.891, 6.738, 13.445], [9.205, 11.588, 0.479], [9.443, 14.107, 7.756], [2.771, 8.135, 11.848], [4.632, 4.734, 11.768], [1.322, 2.155, 0.089], [12.735, 6.881, 5.028], [11.645, 8.409, 6.41], [9.969, 5.826, 3.138], [12.801, 4.669, 5.72], [9.161, 9.342, 1.256]], "Te": [[6.204, 12.317, 7.792], [10.553, 13.318, 1.824], [2.866, 1.617, 12.428], [8.88, 0.785, 5.462], [5.898, 10.473, 10.956], [5.031, 1.699, 6.711], [12.024, 5.755, 12.041], [2.756, 9.335, 8.05], [3.07, 12.95, 9.415], [3.379, 12.74, 5.064], [13.198, 12.82, 9.467], [6.807, 8.727, 7.29], [3.794, 8.608, 3.653], [6.318, 0.32, 10.798], [6.85, 10.979, 3.804], [10.802, 11.305, 12.869], [6.958, 12.537, 14.176], [1.939, 12.266, 12.865], [9.664, 1.559, 12.985], [3.607, 5.555, 6.353], [9.075, 7.929, 13.408], [3.879, 14.142, 1.3], [6.07, 5.163, 3.525], [12.255, 12.477, 5.663], [0.997, 1.698, 7.872], [4.622, 6.936, 10.369], [13.408, 8.26, 9.639], [0.786, 7.824, 5.109], [13.983, 9.235, 13.449], [8.575, 4.915, 10.404], [12.815, 0.307, 12.779]]}}, "structure_relaxed_by_dft": {"cubic_cell_side_angstrom": 14.35, "positions_angstrom": {"Ge": [[1.249, 0.246, 1.571], [5.123, 7.018, 0.234], [3.714, 1.217, 8.933], [6.899, 4.449, 12.33], [2.632, 3.754, 1.193], [1.215, 4.876, 10.655], [1.156, 12.994, 8.0], [0.965, 14.117, 11.312], [3.752, 11.579, 2.633], [12.014, 7.071, 2.713], [10.089, 13.042, 4.321], [13.145, 10.058, 7.648], [4.69, 4.531, 8.62], [12.506, 4.886, 8.085], [12.268, 2.748, 9.531], [14.277, 3.509, 4.188], [9.922, 2.641, 10.51], [6.147, 13.828, 5.37], [3.488, 5.298, 13.851], [13.515, 5.788, 1.278], [9.805, 12.766, 10.906], [8.265, 1.324, 9.197]], "Sb": [[8.196, 4.571, 1.687], [7.136, 3.35, 7.755], [2.237, 2.342, 4.973], [1.956, 8.577, 1.367], [1.078, 10.937, 2.693], [1.255, 5.357, 2.814], [9.935, 10.562, 9.246], [1.078, 10.7, 6.307], [8.2, 6.377, 6.601], [4.144, 9.428, 13.978], [1.17, 10.125, 11.121], [11.798, 3.838, 0.694], [14.192, 12.522, 0.612], [10.611, 6.943, 8.235], [10.508, 3.893, 4.729], [1.057, 14.233, 4.263], [7.848, 8.753, 9.981], [12.076, 0.29, 7.663], [11.522, 9.657, 2.435], [4.34, 2.354, 2.711], [12.208, 2.221, 3.023], [7.012, 1.936, 13.309]], "Si": [[1.681, 6.301, 12.584], [7.553, 8.693, 2.889], [7.323, 6.14, 14.077], [8.912, 7.549, 4.405], [5.62, 7.396, 2.527], [1.794, 7.023, 7.276], [8.64, 11.906, 7.453], [3.21, 3.437, 10.348], [0.191, 6.126, 8.8], [7.493, 12.455, 11.718], [10.322, 9.368, 4.786], [13.509, 2.655, 13.448], [8.931, 11.182, 5.219], [13.497, 3.819, 11.396], [13.938, 6.781, 13.498], [9.154, 11.605, 0.5], [9.471, 14.095, 7.765], [2.831, 8.27, 12.033], [4.588, 4.776, 11.771], [1.205, 2.217, 0.093], [12.725, 6.961, 5.041], [11.674, 8.51, 6.449], [9.969, 5.9, 3.131], [12.781, 4.733, 5.697], [9.134, 9.363, 1.271]], "Te": [[6.205, 12.468, 7.738], [10.509, 13.396, 1.79], [2.721, 1.63, 12.46], [8.976, 0.789, 5.474], [5.953, 10.589, 10.962], [5.15, 1.796, 6.429], [12.079, 5.848, 12.021], [2.81, 9.244, 8.072], [3.07, 12.708, 9.759], [3.465, 12.826, 5.051], [13.191, 12.635, 9.402], [6.842, 8.738, 7.334], [3.811, 8.61, 3.726], [6.383, 0.39, 10.875], [6.853, 10.98, 3.796], [10.764, 11.298, 12.935], [6.938, 12.606, 14.2], [1.989, 12.256, 13.129], [9.751, 1.599, 12.931], [3.605, 5.444, 6.381], [9.091, 7.911, 13.49], [3.836, 14.218, 1.321], [6.146, 5.151, 3.607], [12.381, 12.605, 5.491], [1.155, 1.357, 8.038], [4.549, 7.062, 10.493], [13.477, 8.314, 9.712], [0.754, 7.856, 5.054], [13.895, 9.279, 13.576], [8.594, 4.935, 10.415], [12.896, 0.319, 12.817]]}}, "run_times": ["melt and quench on a learned NEP in LAMMPS, and an anneal on PET-MAD-S 1.6, 6 runs (100 atoms): 1,041 to 1,417 s each on 4 vCPUs (AMD EPYC).", "r²SCAN+rVV10 relaxation in VASP, 6 runs (100 atoms): 359 to 898 s each on 16 vCPUs (AMD EPYC, Intel Xeon).", "r²SCAN response to a field in VASP, 3 runs (100 atoms): 1,394 to 3,798 s each on 16 vCPUs (AMD EPYC, Intel Xeon).", "r²SCAN+rVV10 force constants in VASP, 3 runs (100 atoms): 396 to 536 s each on 16 vCPUs (AMD EPYC, Intel Xeon).", "r²SCAN+rVV10 elastic constants in VASP, 6 runs (100 atoms): 642 to 1,147 s each on 16 vCPUs (AMD EPYC, Intel Xeon).", "HSE06 levels in VASP, 4 runs (100 atoms): 134 to 180 s each on 16 vCPUs (AMD EPYC, Intel Xeon).", "r²SCAN optical spectrum in VASP, 4 runs (100 atoms): 321 to 669 s each on 16 vCPUs (AMD EPYC, Intel Xeon).", "r²SCAN response to a field in VASP, with no result: 85 s on 16 vCPUs (Intel Xeon)."]}